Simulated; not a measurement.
{"formula": "La5Pb4", "space_group": "Pnma", "property": "relaxed structure and formation energy", "method": {"name": "r²SCAN", "program": "our DFT code", "known_error": "On alloys and other crystals with few anions or none in our tests, it missed measured formation enthalpies by 0.05 eV per atom and volumes by 1.5% on average. Its competing phases and elements may have used any of our builds. Put on one zero, their energies agreed within 0.13 meV per atom in nine of ten, but about one magnetic run in fifty ended in another state."}, "notes": ["A learned potential took the relaxation's first steps, and DFT finished it. No distortion of lower symmetry was looked for, except any that an order of spins or orbitals brings, so the crystal may be unstable against one.", "The hull is built from a list of measured and predicted phases of these elements, in the same method. Most of those were relaxed by a learned potential and then loosely by DFT, which in a few left the potential's cell as it was.", "Without spin–orbit coupling, which lowers free atoms of Tl, Pb, Bi and Po, the cohesive energy is too high.", "The states at the Fermi level are averaged over about 0.1 eV.", "A label such as La1 counts that element's sites, in the structure's order.", "The formation energy is relative to double hcp La and fcc Pb."], "caution": "Some of these results are doubtful; see the notes after them.", "values": {"formation_energy_eV_per_atom": -0.836, "energy_above_hull_meV_per_atom": 2, "cohesive_energy_eV_per_atom": 4.27, "band_gap_eV": 0.0, "states_at_fermi_level_per_eV_per_atom": 0.37, "unenhanced_sommerfeld_coefficient_mJ_per_K2_per_mol_of_atoms": 0.86, "density_g_per_cm3": 8.08, "volume_Å3_per_atom": 34.77, "magnetic_order": "ferromagnetic", "kind_of_order_is_decided_in_this_method": false, "net_moment_μB_per_formula_unit": 0.74, "formation_energy_with_spin_orbit_eV_per_atom": -0.866, "band_gap_with_spin_orbit_eV": 0.0, "states_at_fermi_level_with_spin_orbit_per_eV_per_atom": 0.45, "dimensions_of_bonding": 3, "is_polar": false, "nearest_neighbours_Å": {"Pb–Pb": 3.18, "La–Pb": 3.28}, "neighbours": {"La1": "6 Pb (1 at 3.37, 3 at 3.38 and 2 at 3.47 Å) and 8 La at 3.90 to 4.04 Å", "La2": "6 Pb at 3.37 to 3.57 Å and 3 La (1 at 3.92, 1 at 3.99 and 1 at 4.04 Å)", "La3": "6 Pb at 3.28 to 3.47 Å and 3 La (1 at 3.90, 1 at 3.92 and 1 at 3.98 Å)", "Pb1": "1 Pb at 3.18 Å and 8 La at 3.38 to 3.54 Å", "Pb2": "1 Pb at 3.18 Å and 8 La (3 at 3.37, 3 at 3.47 and 2 at 3.57 Å)", "Pb3": "7 La at 3.28 to 3.56 Å"}, "lowest_mixture_of_other_formulas": [{"formula": "La4Pb3", "space_group": "I-43d", "share_of_atoms": 0.889, "formation_energy_eV_per_atom": -0.848, "structure_is_from": "the Materials Project"}, {"formula": "La3Pb4", "space_group": "Cmcm", "share_of_atoms": 0.111, "formation_energy_eV_per_atom": -0.752, "structure_is_by_analogy": true}], "energy_above_that_mixture_meV_per_atom": 2}, "measured": ["The measured enthalpy of formation is −0.716 ± 0.022 eV per atom, at 300 K, by direct isoperibol calorimetry, taken here to be of the form with space group Pnma (Ferro et al., Zeitschrift für anorganische und allgemeine Chemie, 1975).", "A measured enthalpy of formation is usually for about 298 K, and from the elements in their standard states. It includes zero-point motion and the heat that the compound and its elements take up from 0 K, which a calculated formation energy leaves out.", "Measured: formation enthalpy -622 kJ/mol (give or take 0.022, at 300 K, by direct isoperibol calorimetry).", "Measured: formation enthalpy -621.4 kJ/mol, or -0.7156 eV/atom (direct isoperibol calorimetry).", "Measured: formation enthalpy -621.3 kJ/mol (300 K, direct isoperibol calorimetry)."], "structure": {"cell": {"a": 8.676, "b": 16.512, "c": 8.738}, "sites": [["La", "4c", 0.2282, 0.25, 0.0025], ["La", "8d", 0.0516, 0.1053, 0.6732], ["La", "8d", 0.102, 0.614, 0.8386], ["Pb", "4c", 0.0984, 0.25, 0.3778], ["Pb", "4c", 0.3545, 0.25, 0.6378], ["Pb", "8d", 0.2348, 0.0458, 0.0194]], "relaxed_in": "r²SCAN", "before_relaxation": {"source": "a calculated one from the Materials Project", "space_group": "Pnma", "cell": {"a": 8.596, "b": 16.362, "c": 8.703}, "sites": [["La", "4c", 0.2143, 0.25, 0.0038], ["La", "8d", 0.0339, 0.1026, 0.6772], ["La", "8d", 0.1164, 0.616, 0.8416], ["Pb", "4c", 0.0823, 0.25, 0.3791], ["Pb", "4c", 0.3392, 0.25, 0.6426], ["Pb", "8d", 0.2256, 0.0448, 0.0298]]}}, "notes_on_the_results": {"notes": ["The values with spin–orbit coupling rest on a further run, with no atom moved and the spins started along c. All the others leave it out. In our tests on six compounds, our DFT code and VASP differed by 0.01 eV per atom on average in the coupling's effect on the formation energy. The coupling's change in the states at the Fermi level is only rough, above all near a band's edge, since its tetrahedra aren't corrected for the bands' curvature. The states vary steeply with energy near the Fermi level, so their average can be far from the density at that level itself.", "Another structure of this formula, one built by analogy with a form of La₅Si₄, in space group P4_12_12, lies 13 meV per atom above the crystal.", "The relaxed crystal is itself among the listed phases, one from the Materials Project, and the Materials Project or the COD lists a sample in its space group.", "The magnetic order is undecided, since a rougher run with opposed spins, which are slight within the atomic spheres, ended near or below parallel spins and wasn't followed up. DFT often gives a metal weak moments that the real one lacks, so this one's may not be real."]}, "run_times": {"relaxation_and_ground_state": ["The learned potential PET-MAD, first guess at the structure, which DFT may not use (36 atoms): 17 s on 4 vCPUs (AMD EPYC).", "Our DFT code, r²SCAN single point, 11 runs: from 15 s (36 atoms, 8 k-points, spin-polarised) to 4.6 min (36 atoms, 36 k-points, spin-polarised, light settings) on 16 vCPUs, summing to 21 min.", "Our DFT code, r²SCAN relaxation, 4 runs (36 atoms): from 56 s (36 k-points, 4 steps) to 4.0 min (36 k-points, spin-polarised, 7 steps) on 16 vCPUs (Intel Xeon), summing to 8.5 min.", "Our DFT code, r²SCAN single point with band energies (36 atoms, 72 k-points, bands at 72 k-points, spin-polarised): 3.0 min on 16 vCPUs (AMD EPYC).", "Our DFT code, r²SCAN single point with density of states (36 atoms, 18 k-points, 144-point k-mesh for the density of states, spin-polarised): 82 s on 16 vCPUs (AMD EPYC).", "Our DFT code, r²SCAN+SOC single point with density of states (36 atoms, 18 k-points, 144-point k-mesh for the density of states): 21 min on 16 vCPUs (Intel Xeon).", "Together these used 15 vCPU-hours."]}}